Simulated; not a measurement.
{"formula": "In2BiSe", "space_group": "I4_1/amd", "property": "relaxed structure and formation energy", "method": {"name": "r²SCAN+rVV10", "program": "dft", "known_error": "On compounds with a large volume per atom in our tests, it missed measured formation enthalpies by 0.06 eV per atom and volumes by 1.7% on average. Its competing phases and elements may have used one too. Put on one zero, their energies agreed within 0.13 meV per atom in nine of ten, but about one magnetic run in fifty ended in another state."}, "notes": ["A learned potential took the relaxation's first steps, and DFT finished it. No distortion of lower symmetry was looked for, except any that an order of spins or orbitals brings, so the crystal may be unstable against one.", "The values with spin–orbit coupling rest on a further run, with no atom moved. All the others leave it out.", "The hull is built from a list of measured and predicted phases of these elements, in the same method. Most of those were relaxed by a learned potential and then loosely by DFT, which in a few left the potential's cell as it was.", "Without spin–orbit coupling, which lowers free atoms of Tl, Pb, Bi and Po, the cohesive energy is too high.", "The states at the Fermi level are averaged over about 0.1 eV.", "The formation energy is relative to fcc In, rhombohedral Bi and trigonal Se.", "Our list of phases has no other structure of this formula, so none was compared."], "structure": {"origin_choice": 2, "cell": {"a": 6.048, "c": 11.969}, "sites": [["In", "8e", 0, 0.25, 0.1369], ["Bi", "4a", 0, 0.75, 0.125], ["Se", "4b", 0, 0.25, 0.375]], "relaxed_in": "r²SCAN+rVV10", "before_relaxation": {"source": "a calculated one from the Alexandria database", "space_group": "I4_1/amd", "origin_choice": 2, "cell": {"a": 6.141, "c": 12.18}, "sites": [["In", "8e", 0, 0.25, 0.1384], ["Bi", "4a", 0, 0.75, 0.125], ["Se", "4b", 0, 0.25, 0.375]]}}, "values": {"formation_energy_eV_per_atom": -0.303, "energy_above_hull_meV_per_atom": 44, "cohesive_energy_eV_per_atom": 2.94, "band_gap_eV": 0.0, "states_at_fermi_level_per_eV_per_atom": 0.28, "unenhanced_sommerfeld_coefficient_mJ_per_K2_per_mol_of_atoms": 0.66, "density_g_per_cm3": 7.85, "volume_Å3_per_atom": 27.36, "magnetic_order": "none", "formation_energy_with_spin_orbit_eV_per_atom": -0.301, "band_gap_with_spin_orbit_eV": 0.0, "states_at_fermi_level_with_spin_orbit_per_eV_per_atom": 0.3, "dimensions_of_bonding": 3, "is_polar": false, "nearest_neighbours_Å": {"In–Se": 2.85, "In–Bi": 3.03}, "neighbours": {"In": "3 Se (1 at 2.85 and 2 at 3.03 Å) and 3 Bi (2 at 3.03 and 1 at 3.13 Å)", "Bi": "6 In (4 at 3.03 and 2 at 3.13 Å) [octahedron]", "Se": "6 In (2 at 2.85 and 4 at 3.03 Å) [SeIn₆ octahedron]"}, "lowest_mixture_of_other_formulas": [{"formula": "InBi", "space_group": "F-43m", "share_of_atoms": 0.5, "formation_energy_eV_per_atom": -0.04, "structure_is_from": "the Materials Project"}, {"formula": "InSe", "space_group": "R3m", "share_of_atoms": 0.5, "formation_energy_eV_per_atom": -0.654, "structure_is_from": "the Materials Project"}], "energy_above_that_mixture_meV_per_atom": 44}, "notes_on_the_results": {"notes": ["The InBi in the mixture lies 13 meV per atom below a measured form, which is in space group P4/nmm (COD 9008957).", "No moments survive from a start with parallel spins."]}, "run_times": {"relaxation_and_ground_state": ["The learned potential PET-MAD, first guess at the structure, which DFT may not use (8 atoms): 15 s on 4 vCPUs (AMD EPYC).", "r²SCAN+rVV10 single point, 4 runs (8 atoms): from 8 s (147 k-points, light settings) to 11 s (432 k-points) on 4 vCPUs (Intel Xeon 6975P-C), summing to 38 s.", "r²SCAN+rVV10 relaxation, 2 runs (8 atoms): 12 s (200 k-points, 4 steps) and 28 s (432 k-points, 5 steps) on 4 vCPUs.", "r²SCAN+rVV10 single point with band energies (8 atoms, 200 k-points, bands at 112 k-points): 21 s on 4 vCPUs (Intel Xeon 6975P-C).", "r²SCAN+rVV10 single point with density of states (8 atoms, 5×5×5 k-mesh, 10×10×10 k-mesh for the density of states): 9 s on 4 vCPUs (Intel Xeon 6975P-C).", "r²SCAN+rVV10+SOC single point with density of states (8 atoms, 5×5×5 k-mesh, 10×10×10 k-mesh for the density of states): 3 s on one H100 GPU.", "Together these used 8.2 vCPU-minutes and 3 s of an H100."]}}